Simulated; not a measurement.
{"formula": "RbO3", "space_group": "P2_1/c", "property": "Raman spectrum", "method": {"name": "harmonic modes at Γ, from force constants by displacements in r²SCAN, and Raman tensors by perturbation theory in PBEsol, with Placzek's formula for a powder's areas at 532 nm and 300 K, off resonance", "program": "The DFT code, with our own scripts for the modes, their symmetries and their areas", "known_error": "In our tests on 11 magnets with a gap, ten of them with a U, half of 62 measured Raman lines were met within 1.2%, and nine in ten within 3.8%."}, "notes": ["Strongest means of largest area. Widths aren't calculated, and a narrow line may stand taller.", "At third order the DFT code takes a magnet only in a GGA without a U, whose gap is usually far too narrow, and the response may then be several times too large. So the lines' areas, the permittivity and any longitudinal frequency are unsettled, and nothing that rests on them counts as a value.", "Only a few kinds of bond are examined in naming a mode's motion, so it may also stretch others.", "Scattering by magnons is left out.", "The remaining notes are on the crystal's structure and ground state.", "r²SCAN can choose the wrong magnetic order, or give one to a crystal that really has none."], "caution": "Some of these results are doubtful; see the notes after them.", "values": {"lines_allowed_by_symmetry": 24, "strongest_line_cm-1": null, "strongest_line_percent_of_area": null, "strongest_line_efficiency_1e-9_per_cm_per_sr": null, "total_efficiency_1e-9_per_cm_per_sr": null, "lines": [{"frequency_cm-1": 44, "symmetry": "Bg", "area_percent_of_strongest": null, "kinetic_energy_and_motion": "Rb 52%, O 48%"}, {"frequency_cm-1": 50, "symmetry": "Ag", "area_percent_of_strongest": null, "kinetic_energy_and_motion": "Rb 71%, O 29%"}, {"frequency_cm-1": 71, "symmetry": "Ag", "area_percent_of_strongest": null, "kinetic_energy_and_motion": "Rb 69%, O 31%"}, {"frequency_cm-1": 72, "symmetry": "Ag", "area_percent_of_strongest": null, "kinetic_energy_and_motion": "Rb 80%, O 20%"}, {"frequency_cm-1": 74, "symmetry": "Bg", "area_percent_of_strongest": null, "kinetic_energy_and_motion": "Rb 86%"}, {"frequency_cm-1": 83, "symmetry": "Ag", "area_percent_of_strongest": null, "kinetic_energy_and_motion": "O 93%; shifts O₃ groups"}, {"frequency_cm-1": 83, "symmetry": "Bg", "area_percent_of_strongest": null, "kinetic_energy_and_motion": "Rb 73%, O 27%"}, {"frequency_cm-1": 94, "symmetry": "Bg", "area_percent_of_strongest": null, "kinetic_energy_and_motion": "O 59%, Rb 41%"}, {"frequency_cm-1": 94, "symmetry": "Ag", "area_percent_of_strongest": null, "kinetic_energy_and_motion": "O 60%, Rb 40%"}, {"frequency_cm-1": 113, "symmetry": "Bg", "area_percent_of_strongest": null, "kinetic_energy_and_motion": "O 86%; shifts O₃ groups"}, {"frequency_cm-1": 119, "symmetry": "Bg", "area_percent_of_strongest": null, "kinetic_energy_and_motion": "O 82%, Rb 18%"}, {"frequency_cm-1": 125, "symmetry": "Ag", "area_percent_of_strongest": null, "kinetic_energy_and_motion": "O 88%"}, {"frequency_cm-1": 137, "symmetry": "Bg", "area_percent_of_strongest": null, "kinetic_energy_and_motion": "O 94%; turns O₃ groups"}, {"frequency_cm-1": 139, "symmetry": "Ag", "area_percent_of_strongest": null, "kinetic_energy_and_motion": "O 87%; turns O₃ groups"}, {"frequency_cm-1": 144, "symmetry": "Ag", "area_percent_of_strongest": null, "kinetic_energy_and_motion": "O 94%; turns O₃ groups"}, {"frequency_cm-1": 157, "symmetry": "Bg", "area_percent_of_strongest": null, "kinetic_energy_and_motion": "O 95%"}, {"frequency_cm-1": 168, "symmetry": "Ag", "area_percent_of_strongest": null, "kinetic_energy_and_motion": "O 98%; turns O₃ groups"}, {"frequency_cm-1": 178, "symmetry": "Bg", "area_percent_of_strongest": null, "kinetic_energy_and_motion": "O 94%; turns O₃ groups"}, {"frequency_cm-1": 638, "symmetry": "Bg", "area_percent_of_strongest": null, "kinetic_energy_and_motion": "O 100%; bends O₃ groups"}, {"frequency_cm-1": 639, "symmetry": "Ag", "area_percent_of_strongest": null, "kinetic_energy_and_motion": "O 100%; bends O₃ groups"}, {"frequency_cm-1": 874, "symmetry": "Ag", "area_percent_of_strongest": null, "kinetic_energy_and_motion": "O 100%; stretches O–O antisymmetrically"}, {"frequency_cm-1": 886, "symmetry": "Bg", "area_percent_of_strongest": null, "kinetic_energy_and_motion": "O 100%; stretches O–O antisymmetrically"}, {"frequency_cm-1": 1083, "symmetry": "Bg", "area_percent_of_strongest": null, "kinetic_energy_and_motion": "O 100%; stretches O–O symmetrically"}, {"frequency_cm-1": 1087, "symmetry": "Ag", "area_percent_of_strongest": null, "kinetic_energy_and_motion": "O 100%; stretches O–O symmetrically"}], "optical_modes_by_where_symmetry_allows_them": {"Raman": "12Ag + 12Bg", "infrared": "11Au + 10Bu"}, "mean_electronic_permittivity_in_PBEsol": null}, "structure": {"cell": {"a": 6.426, "b": 5.964, "c": 8.756, "beta": 122.49}, "sites": [["Rb", "4e", 0.2267, 0.2443, 0.0851], ["O", "4e", 0.0955, 0.5627, 0.7901], ["O", "4e", 0.2828, 0.7057, 0.8885], ["O", "4e", 0.3201, 0.7493, 0.5525]], "relaxed_in": "r²SCAN", "starting_structure": "a calculated one from the Materials Project"}, "ground_state": {"method": "r²SCAN", "program": "dft", "energy_above_hull_meV_per_atom": 42, "magnetic_order": "antiferromagnetic"}, "notes_on_the_results": {"notes": ["Its lines under 50 cm⁻¹ aren't counted among the strongest, in the shares or in the efficiencies. They lie close to the laser's own line, and their areas go nearly as the inverse square of an unsure frequency. As calculated, and in percent of the strongest line above 50 cm⁻¹, the area is 6 at 44 cm⁻¹.", "By the unsettled areas, the line of largest area above 50 cm⁻¹, at 178 cm⁻¹ and of symmetry Bg, has an efficiency of 1151 × 10⁻⁹ per cm and steradian, and 37% of the area of all the lines above 50 cm⁻¹. Together, they have 3105 × 10⁻⁹ per cm and steradian.", "In the vibration at 178 cm⁻¹, with the largest move of an atom taken as 0.1 Å, the first-order changes of length include −0.10 to +0.10 Å for Rb–O (2.94 to 3.42 Å long, and changing most at 2.94).", "For the three strongest lines above 50 cm⁻¹ by the unsettled areas, the sites with at least 15% of the kinetic energy are: O1 (76%) in the Bg line at 178 cm⁻¹; Rb (41%), O3 (23%), O2 (20%) and O1 (17%) in the Bg line at 94 cm⁻¹; O3 (64%) and O1 (16%) in the Ag line at 139 cm⁻¹. An element's sites are numbered in the structure's order.", "With a least direct gap of only 1.00 eV in PBEsol, the Raman strengths are rough, and in our test a gap of 1.2 eV gave ZnO the wrong strongest line. They grow fast as a gap narrows, so any error in the gap shows in them, and a laser of 2.33 eV that is near the real gap, or above it, gives other strengths, by resonance.", "A separate calculation of its harmonic spectrum, by frozen waves, found no imaginary mode at its own wavevectors.", "The remaining notes are on the crystal's structure and ground state.", "Where a spin is spread over several atoms, as here, the gap in r²SCAN was typically about half of HSE06's in our tests."]}, "run_times": {"this_property": ["r²SCAN finite-difference Γ-point phonons with their ground state (16 atoms, 54 k-points, spin-polarised): 4.8 min on 16 vCPUs (AMD EPYC).", "PBEsol single point (16 atoms, 36 k-points, spin-polarised): 16 s on 4 vCPUs (AMD EPYC).", "PBEsol single point (16 atoms, 150 k-points, spin-polarised): 7 s on 16 vCPUs (AMD EPYC).", "PBEsol DFPT Raman tensors and χ⁽²⁾ with their ground state (16 atoms, 48 k-points, 4×4×4 k-mesh for the field's response in a reduced basis, spin-polarised): 13 min on 16 vCPUs (Intel Xeon).", "PBEsol single point with band energies, 2 runs (16 atoms, 150 k-points, spin-polarised): 9 s (bands at 32 k-points) and 16 s (bands at 161 k-points) on 16 vCPUs (AMD EPYC).", "Together these used 4.9 vCPU-hours."]}}